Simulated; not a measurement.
{"formula": "SrPd(PO4)2", "space_group": "P-3", "property": "spin–orbit splittings at the band edges", "method": {"name": "r²SCAN with spin–orbit coupling", "program": "dft", "known_error": "In our tests on 11 semiconductors with no atom heavier than tellurium, r²SCAN's split-off energies were typically 5% under the measured ones (in Carrier and Wei, arXiv:cond-mat/0403409), while its gaps are usually too narrow, and its spin splittings have had only one test against measurement (Sakano et al., arXiv:1205.3005)."}, "notes": ["The bands, and so the gap, were made self-consistent with spin–orbit coupling, with no atom moved.", "The crystal has an inversion, which with time reversal keeps every level twofold, so no band's spins are split.", "The remaining notes are on the crystal's structure and ground state.", "In our tests on compounds of Rh, Ir, Pd, Pt or Au with oxygen or a halogen, the gap in r²SCAN was typically 30 to 50% narrower than HSE06's, which may itself be too wide."], "caution": "The crystal's structure or ground state is in some doubt; see the notes after the results.", "values": {"r²SCAN_gap_without_the_coupling_eV": 2.13, "r²SCAN_gap_with_the_coupling_eV": 2.12, "valence_top_at": "H", "conduction_bottom_at": "M", "valence_spin_splitting_meV": 0, "valence_spin_splitting_coefficient_α_eV_Å": 0, "conduction_spin_splitting_meV": 0, "conduction_spin_splitting_coefficient_α_eV_Å": 0}, "structure": {"cell": {"a": 4.743, "c": 7.427}, "sites": [["Sr", "1a", 0, 0, 0], ["Pd", "1b", 0, 0, 0.5], ["P", "2d", "1/3", "2/3", 0.2698], ["O", "2d", "1/3", "2/3", 0.066], ["O", "6g", 0.037, 0.3401, 0.3311]], "relaxed_in": "r²SCAN", "starting_structure": "a calculated one from the Alexandria database"}, "ground_state": {"method": "r²SCAN", "program": "dft", "energy_above_hull_meV_per_atom": 20, "magnetic_order": "none"}, "notes_on_the_results": {"notes": ["Without the coupling, neither edge is a threefold level that lies clear of the other bands, so no split-off energy is given.", "The remaining notes are on the crystal's structure and ground state.", "Another structure of this formula, one built by analogy with a form of SrSnP₂O₈, in space group C2/c, lies 16 meV per atom below the crystal."]}, "run_times": {"this_property": ["r²SCAN+SOC single point with band energies (12 atoms, 75 k-points, with a search for the band edges over many further k-points): 9 s on 16 vCPUs (AMD EPYC)."]}}